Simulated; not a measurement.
{"formula": "La2TiPt4Ga3", "space_group": "P-4m2", "property": "orbital make-up of the electronic states", "method": {"name": "r²SCAN, with Löwdin's projections of the states", "program": "our DFT code", "known_error": "In our tests on 61 crystals, our DFT code and VASP agreed within 0.05 eV on a centre and 1 point on a share nine times in ten, but another choice of orbitals often changes a share by 10 to 60% of itself, and typically moves a centre by 0.1 eV, or by 0.3 for an early metal's d and 0.7 for a metal's p."}, "notes": ["Our DFT code projects the states on free atoms' orbitals, made orthogonal by Löwdin's method, and our own script averages over energy, so counts and shares are approximate.", "A shell's centre is the mean energy of the middle 80% of its filled states, over all its element's atoms, and its marks are the means around their 10% and 90% points. Its count includes its share of the bonds, so a formally empty shell has one too.", "Energies are from the Fermi level, and states are counted down to −12 eV, or −17 for La 5d, Ti 3d, Ga 4s and Ga 4p. A shell may have gaps between its marks, so its centre is a mean and needn't be a level. Weight in a distant band can pull a mark far out, and the centre too.", "Densities of states are of both spins, and are converged to about 5%, except beside narrow peaks and in dips. Those at the Fermi level are averaged over about 0.1 eV, so beside a steep edge they take in its tail.", "The rest of the states lies in shells that aren't named, such as most elements' outer s, or in no orbital, as between the atoms. Most metals' empty p shells aren't projected on, so their neighbours' counts and shares take in part of that weight.", "The d shell of La is wide enough to take in part of the neighbours' states, so its weight in the filled states and at the Fermi level can be too high.", "The f shell of La is empty in the free atom, so its count is mixed in from other states, and its weight in the filled states and at the Fermi level depends much on the projection.", "These states are calculated without spin–orbit coupling, which would split Pt 5d.", "The remaining notes are on the crystal's structure and ground state.", "r²SCAN can give a metal moments that are too large, or that the real one lacks, and can choose the wrong order."], "caution": "The crystal's structure or ground state is in some doubt; see the notes after the results.", "structure": {"cell": {"a": 4.305, "c": 10.611}, "sites": [["La", "2g", 0, 0.5, 0.2545], ["Ti", "1a", 0, 0, 0], ["Pt", "1c", 0.5, 0.5, 0.5], ["Pt", "1d", 0, 0, 0.5], ["Pt", "2g", 0, 0.5, 0.8633], ["Ga", "1b", 0.5, 0.5, 0], ["Ga", "2g", 0, 0.5, 0.6266]], "relaxed_in": "r²SCAN", "starting_structure": "a calculated one from the Alexandria database"}, "values": {"filled_shells": {"La 5d": {"electrons_per_atom": 2.1, "centre_eV": -2.55, "lower_mark_eV": -6.6, "upper_mark_eV": -0.2}, "La 4f": {"electrons_per_atom": 0.2, "centre_eV": -2.08, "lower_mark_eV": -4.7, "upper_mark_eV": -0.2}, "Ti 3d": {"electrons_per_atom": 2.8, "centre_eV": -1.91, "lower_mark_eV": -4.6, "upper_mark_eV": -0.2}, "Pt 5d": {"electrons_per_atom": 8.9, "centre_eV": -3.73, "lower_mark_eV": -5.1, "upper_mark_eV": -2.3}, "Ga 4s": {"electrons_per_atom": 1.2, "centre_eV": -6.94, "lower_mark_eV": -8.6, "upper_mark_eV": -1.8}, "Ga 4p": {"electrons_per_atom": 2.2, "centre_eV": -3.18, "lower_mark_eV": -5.7, "upper_mark_eV": -0.4}}, "states_at_the_fermi_level_per_eV_per_atom": 0.68, "mean_states_per_eV_per_atom_in_ranges_from_the_fermi_level": {"−1.5 to 0 eV": 0.54, "−0.3 to 0 eV": 0.83, "0 to 0.3 eV": 0.57, "0 to 1.5 eV": 0.56}, "shares_at_the_fermi_level_percent": {"Pt 5d": 26, "Ga 4p": 22, "La 5d": 22, "Ti 3d": 14, "La 4f": 3, "Ga 4s": 2, "the rest": 10}, "states_at_the_fermi_level_per_eV_per_atom_of_its_element": {"La 5d": 0.75, "La 4f": 0.094, "Ti 3d": 0.94, "Pt 5d": 0.44, "Ga 4s": 0.051, "Ga 4p": 0.5}}, "ground_state": {"method": "r²SCAN", "program": "our DFT code", "energy_above_hull_meV_per_atom": 33, "magnetic_order": "antiferromagnetic", "kind_of_order_is_decided_in_this_method": false}, "notes_on_the_results": {"notes": ["Within 1.5 eV of the Fermi level the density of states, per eV and atom and averaged over about 0.1 eV, is highest (0.88) at −0.25 eV. It stays above half of that from −1.13 to +1.03 eV. Within 1.5 eV of the Fermi level it is lowest (0.20) at −1.35 eV.", "The remaining notes are on the crystal's structure and ground state.", "The magnetic order is undecided, since the lowest states are too close to rank with confidence."]}, "run_times": {"this_property": ["Our DFT code, r²SCAN single point with density of states (20 atoms, 192 k-points, 900-point k-mesh for the density of states, spin-polarised): 2.2 min on 16 vCPUs (AMD EPYC)."]}}